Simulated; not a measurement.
{"formula": "Mg2Ni3Ge2", "space_group": "R3m", "property": "orbital make-up of the electronic states", "method": {"name": "r²SCAN, with Löwdin's projections of the states", "program": "our DFT code", "known_error": "In our tests on 61 crystals, our DFT code and VASP agreed within 0.05 eV on a centre and 1 point on a share nine times in ten, but another choice of orbitals often changes a share by 10 to 60% of itself, and typically moves a centre by 0.1 eV, or by 0.3 for an early metal's d and 0.7 for a metal's p."}, "notes": ["Our DFT code projects the states on free atoms' orbitals, made orthogonal by Löwdin's method, and our own script averages over energy, so counts and shares are approximate.", "A shell's centre is the mean energy of the middle 80% of its filled states, over all its element's atoms, and its marks are the means around their 10% and 90% points. Its count includes its share of the bonds, so a formally empty shell has one too.", "Energies are from the Fermi level, and states are counted down to −12 eV, or −17 for Ge 4s and Ge 4p. A shell may have gaps between its marks, so its centre is a mean and needn't be a level. Weight in a distant band can pull a mark far out, and the centre too.", "Densities of states are of both spins, and are converged to about 5%, except beside narrow peaks and in dips. Those at the Fermi level are averaged over about 0.1 eV, so beside a steep edge they take in its tail.", "The rest of the states lies in shells that aren't named, such as most elements' outer s, or in no orbital, as between the atoms. Most metals' empty p shells aren't projected on, so their neighbours' counts and shares take in part of that weight."], "structure": {"cell": {"a": 4.111, "c": 19.882}, "sites": [["Mg", "3a", 0, 0, 0], ["Mg", "3a", 0, 0, 0.4818], ["Ni", "3a", 0, 0, 0.1244], ["Ni", "3a", 0, 0, 0.6111], ["Ni", "3a", 0, 0, 0.8699], ["Ge", "3a", 0, 0, 0.2448], ["Ge", "3a", 0, 0, 0.7421]], "relaxed_in": "r²SCAN", "starting_structure": "a calculated one from the Open Quantum Materials Database"}, "values": {"filled_shells": {"Ni 3d": {"electrons_per_atom": 9.0, "centre_eV": -2.15, "lower_mark_eV": -3.6, "upper_mark_eV": -1.1}, "Ge 4s": {"electrons_per_atom": 1.6, "centre_eV": -9.43, "lower_mark_eV": -10.9, "upper_mark_eV": -4.5}, "Ge 4p": {"electrons_per_atom": 3.6, "centre_eV": -3.86, "lower_mark_eV": -6.1, "upper_mark_eV": -1.0}}, "states_at_the_fermi_level_per_eV_per_atom": 0.5, "mean_states_per_eV_per_atom_in_ranges_from_the_fermi_level": {"−1.5 to 0 eV": 0.62, "−0.3 to 0 eV": 0.48, "0 to 0.3 eV": 0.49, "0 to 1.5 eV": 0.33}, "shares_at_the_fermi_level_percent": {"Ni 3d": 57, "Ge 4p": 28, "Ge 4s": 4, "the rest": 11}, "states_at_the_fermi_level_per_eV_per_atom_of_its_element": {"Ni 3d": 0.67, "Ge 4s": 0.07, "Ge 4p": 0.48}}, "ground_state": {"method": "r²SCAN", "program": "our DFT code", "energy_above_hull_meV_per_atom": 63, "magnetic_order": "none"}, "notes_on_the_results": {"notes": ["Within 1.5 eV of the Fermi level the density of states, per eV and atom and averaged over about 0.1 eV, is highest (1.85) at the lower end of that range. Within 1.5 eV of the Fermi level it is lowest (0.13) at the upper end of that range.", "The remaining notes are on the crystal's structure and ground state.", "Another structure of this formula, one built by analogy with a form of Ca₂Ni₃Ge₂, in space group Pmma, lies 27 meV per atom below the crystal."]}, "run_times": {"this_property": ["Our DFT code, r²SCAN single point with density of states (7 atoms, 10×10×10 k-mesh, 19×19×19 k-mesh for the density of states): 23 s on 16 vCPUs (AMD EPYC)."]}}